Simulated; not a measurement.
{"formula": "Rb2Cd2Si2O7", "space_group": "P-31m", "property": "orbital make-up of the electronic states", "method": {"name": "r²SCAN, with Löwdin's projections of the states", "program": "our DFT code", "known_error": "In our tests on 61 crystals, our DFT code and VASP agreed within 0.05 eV on a centre and 1 point on a share nine times in ten, but another choice of orbitals often changes a share by 10 to 60% of itself, and typically moves a centre by 0.1 eV, or by 0.3 for an early metal's d and 0.7 for a metal's p."}, "notes": ["Our DFT code projects the states on free atoms' orbitals, made orthogonal by Löwdin's method, and our own script averages over energy, so counts and shares are approximate.", "A shell's centre is the mean energy of the middle 80% of its filled states, over all its element's atoms, and its marks are the means around their 10% and 90% points. Its count includes its share of the bonds, so a formally empty shell has one too.", "What a shell has below the lowest energy that is counted, as in the 2s bands of N, O and F, is left out, so its count can be short.", "In our tests against measurement (in arXiv:1505.05245 and arXiv:2007.11150), r²SCAN put the d states of Zn and Cd 1.6 to 3.2 eV too high.", "Energies are from the valence-band top, and states are counted down to −12 eV, or −17 for Rb 4p and Cd 4d. A shell may have gaps between its marks, so its centre is a mean and needn't be a level. Weight in a distant band can pull a mark far out, and the centre too.", "The shares of the highest filled and the lowest empty state are means over any states that are degenerate with them. Those within 0.3 eV can differ, since a flatter band nearby can outweigh that state.", "These states are calculated without spin–orbit coupling, which would split Rb 4p.", "The remaining notes are on the crystal's structure and ground state.", "The gap in r²SCAN is typically 20 to 30% too narrow, by our tests."], "caution": "Some of these results are doubtful; see the notes after them.", "values": {"filled_shells": {"Rb 4p": {"electrons_per_atom": 5.9, "centre_eV": -9.57, "lower_mark_eV": -10.5, "upper_mark_eV": -8.6}, "Cd 4d": {"electrons_per_atom": 9.9, "centre_eV": -6.4, "lower_mark_eV": -6.9, "upper_mark_eV": -4.8}, "Si 3p": {"electrons_per_atom": 0.9, "centre_eV": -4.02, "lower_mark_eV": -7.4, "upper_mark_eV": -1.8}, "O 2p": {"electrons_per_atom": 5.3, "centre_eV": -2.36, "lower_mark_eV": -5.8, "upper_mark_eV": -0.6}}, "shares_within_0.3_eV_of_the_valence_band_top_percent": {"O 2p": 92, "Cd 4d": 6, "the rest": 2}, "shares_within_0.3_eV_of_the_conduction_band_bottom_percent": {"O 2p": 9, "the rest": 91}, "shares_of_the_highest_filled_state_percent": {"O 2p": 92, "Cd 4d": 6, "the rest": 1}, "shares_of_the_lowest_empty_state_percent": {"O 2p": 6, "the rest": 94}}, "structure": {"cell": {"a": 5.421, "c": 6.894}, "sites": [["Rb", "2c", "1/3", "2/3", 0], ["Cd", "2d", "1/3", "2/3", 0.5], ["Si", "2e", 0, 0, 0.2469], ["O", "1a", 0, 0, 0], ["O", "6k", 0.2911, 0, 0.3071]], "relaxed_in": "r²SCAN", "starting_structure": "a calculated one, made by putting other elements into a structure from the Materials Project or the Crystallography Open Database and relaxing it with the learned potential PET-OMat"}, "ground_state": {"method": "r²SCAN", "program": "our DFT code", "energy_above_hull_meV_per_atom": 21, "magnetic_order": "none"}, "notes_on_the_results": {"notes": ["The highest energy at which Rb 4p holds most of the states is −8.62 eV, and the next band begins 0.35 eV above that.", "The rest of the states lies in shells that aren't named, such as most elements' outer s, or in no orbital, as between the atoms. At the conduction-band bottom it is so large that the named shells are a poor description. Most metals' empty p shells aren't projected on, so their neighbours' counts and shares take in part of that weight."]}, "run_times": {"this_property": ["Our DFT code, r²SCAN single point with density of states (13 atoms, 144 k-points, 1,152-point k-mesh for the density of states): 15 s on 16 vCPUs (Intel Xeon)."]}}